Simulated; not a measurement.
{"formula": "CsMnF3", "space_group": "Pm-3m", "property": "lattice thermal conductivity", "of": {"temperature_K": 300}, "method": {"name": "the phonons' Boltzmann equation with three-phonon, four-phonon and isotope scattering but none by spins, and wave-like tunnelling between branches, on forces from r²SCAN+U", "program": "The DFT code, phono3py 4.13 and FourPhonon 1.3, with our own scripts for the force constants", "known_error": "In our test of r²SCAN near 300 K on 44 crystals that are bonded in three dimensions, it lay typically 13% above single crystals' measured values and 50% above polycrystals', and one in ten was off by a factor of 2. None of those was a metal or a magnet, or held hydrogen."}, "notes": ["The crystal is taken as perfectly ordered, and any mixing of its elements on one kind of site, as in a solid solution, would usually lower the conductivity, and greatly if their masses differ widely.", "The conductivity is a mean over directions, for the perfect lattice as it is at 0 K, whether or not that survives to this temperature.", "The force constants were fitted to the forces in 46 randomly displaced supercells, with Born charges found by perturbation theory with PBEsol+U, on the crystal as relaxed in that, with a U of 3.9 eV on Mn.", "The forces are those of the antiferromagnetic state that was calculated, at 0 K. Heat that the spins carry is left out, and so is their scattering of phonons. That scattering would lower the lattice's part, above all where the spins are disordered. In our test at 300 K, MnF₂, MnO and MnTe, and NiO and Fe₂O₃ with a U, came out at 0.7 to 1.4 times their measured conductivities, but Cr₂O₃ at 3.4 times.", "The strongest bonds set the cubic forces' share, which says little of a loosely held atom.", "The carriers' medians are weighted by the heat that each mode carries, and that of the free path needn't be the product of the other two. These medians follow whichever modes still carry the heat, so more scattering can raise them.", "Branches are counted from the lowest at each wavevector.", "The phonons' mesh has 2,197 wavevectors, and a listed mode's share of the heat is that of all its equivalent wavevectors together. The modes nearest Γ also stand for the longer waves that the mesh misses, so their shares, and those of the lowest frequencies, depend on the mesh.", "Tunnelling between branches is in the conductivity, and is left out of the shares of the heat and of the medians.", "The heat capacity and the diffusivity too are the vibrations' alone.", "Wavevectors q are in the reciprocal axes of the conventional cell.", "The remaining notes are on the crystal's structure and ground state.", "In our tests on five chlorides and bromides, the gap in r²SCAN with a U was up to 1.5 eV too narrow. We have tested no fluoride, whose gap may be several eV too narrow.", "r²SCAN+U can choose the wrong magnetic order, or give one to a crystal that really has none."], "values": {"conductivity_W_per_m_K": 3.0, "isotopically_pure_conductivity_W_per_m_K": 3.0, "conductivity_in_100_nm_grains_W_per_m_K": 2.5, "frequency_below_which_heat_is_carried_in_100_nm_grains_cm-1": {"50%": 74, "90%": 221}, "percent_of_heat_by_the_lowest_three_branches_in_100_nm_grains": 56, "lattice_thermal_diffusivity_mm2_per_s": 1.3, "isochoric_heat_capacity_MJ_per_m3_K": 2.35, "heat_carriers": {"median_free_path_nm": 10, "median_speed_km_per_s": 2.3, "median_lifetime_ps": 4.8, "percent_of_heat_capacity_that_carries_half_the_heat": 2.2}, "frequency_below_which_heat_is_carried_cm-1": {"50%": 62, "90%": 206}, "percent_of_heat_by_frequency_cm-1": {"0 to 50": 39, "50 to 100": 25, "100 to 150": 15, "150 to 200": 10, "200 to 250": 4, "250 to 300": 6, "over 300": 1}, "percent_of_heat_by_branch": {"1": 18, "2": 23, "3": 23, "4": 7, "5": 7, "6": 4, "7 to 15": 18}, "modes_that_carry_the_most_heat": [{"branch": 3, "at": "q = (1/13, 1/13, 0)", "equivalent_wavevectors": 12, "frequency_cm-1": 39, "speed_km_per_s": 4.4, "lifetime_ps": 19, "percent_of_heat": 5.6}, {"branch": 3, "at": "q = (1/13, 0, 0)", "equivalent_wavevectors": 6, "frequency_cm-1": 27, "speed_km_per_s": 4.4, "lifetime_ps": 23, "percent_of_heat": 4.1}, {"branch": 1, "at": "q = (1/13, 0, 0)", "equivalent_wavevectors": 6, "frequency_cm-1": 16, "speed_km_per_s": 2.6, "lifetime_ps": 59, "percent_of_heat": 3.6}, {"branch": 2, "at": "q = (1/13, 0, 0)", "equivalent_wavevectors": 6, "frequency_cm-1": 16, "speed_km_per_s": 2.6, "lifetime_ps": 59, "percent_of_heat": 3.6}, {"branch": 2, "at": "q = (1/13, 1/13, 0)", "equivalent_wavevectors": 12, "frequency_cm-1": 22, "speed_km_per_s": 2.6, "lifetime_ps": 30, "percent_of_heat": 3.0}, {"branch": 3, "at": "q = (2/13, 1/13, 0)", "equivalent_wavevectors": 24, "frequency_cm-1": 58, "speed_km_per_s": 3.7, "lifetime_ps": 9.0, "percent_of_heat": 3.0}, {"branch": 3, "at": "q = (1/13, 1/13, 1/13)", "equivalent_wavevectors": 8, "frequency_cm-1": 47, "speed_km_per_s": 4.2, "lifetime_ps": 14, "percent_of_heat": 2.4}, {"branch": 3, "at": "q = (2/13, 1/13, 1/13)", "equivalent_wavevectors": 24, "frequency_cm-1": 63, "speed_km_per_s": 3.5, "lifetime_ps": 7.2, "percent_of_heat": 2.1}], "heat_capacity_weighted_anharmonic_linewidth_percent_of_frequency": 3.8, "cubic_forces_at_classical_thermal_displacements_percent_of_harmonic": 28, "four_phonon_percent_of_heat_carrying_phonons_scattering": 11, "tunnelling_percent_of_conductivity": 8}, "structure": {"cell": {"a": 4.333}, "sites": [["Cs", "1a", 0, 0, 0], ["Mn", "1b", 0.5, 0.5, 0.5], ["F", "3c", 0, 0.5, 0.5]], "relaxed_in": "r²SCAN+U (U = 1.7 eV on Mn)", "starting_structure": "a calculated one from the Materials Cloud three-dimensional crystals database, as copied in the data set Massive Atomic Diversity"}, "ground_state": {"method": "r²SCAN+U", "program": "dft", "energy_above_hull_meV_per_atom": 0, "magnetic_order": "antiferromagnetic"}, "notes_on_the_results": {"notes": ["The conductivity would be 13% higher without four-phonon scattering, and 1% lower in the relaxation-time approximation.", "Our own correction for the longest sound waves, which phono3py's mesh samples poorly, gives 9% of the conductivity.", "The grains' walls are taken to scatter every phonon. The conductivity in grains includes 0.23 W/(m K) of tunnelling, which was calculated again with the walls' scattering added to the modes' widths.", "Tunnelling isn't calculated again for the mean values without four-phonon scattering and with one isotope of each element, but is held at 0.23 W/(m K).", "By the fitted force constants, the lowest optical mode at Γ is 116 cm⁻¹, with 44% of its kinetic energy on Cs, 37% on Mn and 19% on F; and the lowest mode of the waves that double the cell, at X, is 74 cm⁻¹, moving the atoms mostly across the wavevector, with 97% of its kinetic energy on Cs. A mode can be low because its atoms are heavy, so these shares needn't show which atom is held most loosely.", "A separate calculation of its harmonic spectrum, by frozen waves, found no imaginary mode at its own wavevectors."]}, "run_times": {"this_property": ["Drawing of randomly displaced supercells: 1 s on 4 vCPUs (AMD EPYC).", "r²SCAN+U single point, 34 runs (spin-polarised): from 10 s (50 atoms, 4 k-points) to 21 s (50 atoms, 9 k-points) on 16 vCPUs (AMD EPYC), summing to 7.6 min.", "r²SCAN+U single point, 16 runs (spin-polarised): from 23 s to 31 s (both of those: 30 atoms, 2×2×2 k-mesh) on 4 vCPUs (AMD EPYC), summing to 7.2 min.", "PBEsol+U single point, 2 runs (10 atoms, spin-polarised): 6 s (4×4×4 k-mesh) and 8 s (6×6×6 k-mesh) on 4 vCPUs (AMD EPYC).", "PBEsol+U relaxation (10 atoms, 4×4×4 k-mesh, spin-polarised, 5 steps): 10 s on 4 vCPUs (AMD EPYC).", "PBEsol+U single point with band energies, 2 runs (10 atoms, 6×6×6 k-mesh, spin-polarised): 7 s (bands at 12 k-points) and 12 s (bands at 32 k-points) on 4 vCPUs (AMD EPYC).", "PBEsol+U DFPT permittivity and Born charges with their ground state (10 atoms, 4×4×4 k-mesh, spin-polarised): 38 s on 4 vCPUs (AMD EPYC).", "phono3py and FourPhonon, phonon Boltzmann transport with three-phonon scattering and randomly sampled four-phonon processes, after a fit of force constants to given forces (5 atoms, 2,197 three-phonon q-points): 68 s on 16 vCPUs (Intel Xeon).", "Together these used 2.9 vCPU-hours."]}}